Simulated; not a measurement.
{"formula": "YScHf", "space_group": "Cmcm", "property": "orbital make-up of the electronic states", "method": {"name": "r²SCAN, with Löwdin's projections of the states", "program": "our DFT code", "known_error": "In our tests on 61 crystals, our DFT code and VASP agreed within 0.05 eV on a centre and 1 point on a share nine times in ten, but another choice of orbitals often changes a share by 10 to 60% of itself, and typically moves a centre by 0.1 eV, or by 0.3 for an early metal's d and 0.7 for a metal's p."}, "notes": ["Our DFT code projects the states on free atoms' orbitals, made orthogonal by Löwdin's method, and our own script averages over energy, so counts and shares are approximate.", "A shell's centre is the mean energy of the middle 80% of its filled states, over all its element's atoms, and its marks are the means around their 10% and 90% points. Its count includes its share of the bonds, so a formally empty shell has one too.", "Energies are from the Fermi level, and states are counted down to −17 eV. A shell may have gaps between its marks, so its centre is a mean and needn't be a level. Weight in a distant band can pull a mark far out, and the centre too.", "Densities of states are of both spins, and are converged to about 5%, except beside narrow peaks and in dips. Those at the Fermi level are averaged over about 0.1 eV, so beside a steep edge they take in its tail.", "The rest of the states lies in shells that aren't named, such as most elements' outer s, or in no orbital, as between the atoms. Most metals' empty p shells aren't projected on, so their neighbours' counts and shares take in part of that weight.", "The d shells of Y and Sc are wide enough to take in part of the neighbours' states, so their weight in the filled states and at the Fermi level can be too high.", "These states are calculated without spin–orbit coupling, which would split Hf 5d."], "values": {"filled_shells": {"Y 4d": {"electrons_per_atom": 2.2, "centre_eV": -0.99, "lower_mark_eV": -2.3, "upper_mark_eV": -0.2}, "Sc 3d": {"electrons_per_atom": 1.7, "centre_eV": -1.09, "lower_mark_eV": -2.4, "upper_mark_eV": -0.2}, "Hf 5d": {"electrons_per_atom": 3.2, "centre_eV": -1.33, "lower_mark_eV": -2.6, "upper_mark_eV": -0.4}}, "states_at_the_fermi_level_per_eV_per_atom": 1.24, "mean_states_per_eV_per_atom_in_ranges_from_the_fermi_level": {"−1.5 to 0 eV": 1.19, "−0.3 to 0 eV": 1.09, "0 to 0.3 eV": 1.32, "0 to 1.5 eV": 1.37}, "shares_at_the_fermi_level_percent": {"Y 4d": 39, "Sc 3d": 26, "Hf 5d": 22, "the rest": 12}, "states_at_the_fermi_level_per_eV_per_atom_of_its_element": {"Y 4d": 1.46, "Sc 3d": 0.98, "Hf 5d": 0.83}}, "structure": {"cell": {"a": 3.27, "b": 19.096, "c": 5.075}, "sites": [["Y", "4c", 0, 0.1999, 0.25], ["Sc", "4c", 0, 0.395, 0.25], ["Hf", "4c", 0, 0.0351, 0.25]], "relaxed_in": "r²SCAN", "starting_structure": "a calculated one from the Alexandria database"}, "ground_state": {"method": "r²SCAN", "program": "our DFT code", "energy_above_hull_meV_per_atom": 109, "magnetic_order": "none"}, "notes_on_the_results": {"notes": ["Within 1.5 eV of the Fermi level the density of states, per eV and atom and averaged over about 0.1 eV, is highest (1.98) at +1.45 eV. Within 1.5 eV of the Fermi level it is lowest (0.88) at the lower end of that range."]}, "run_times": {"this_property": ["Our DFT code, r²SCAN single point with density of states (6 atoms, 847 k-points, 5,200-point k-mesh for the density of states): 38 s on 16 vCPUs (AMD EPYC)."]}}